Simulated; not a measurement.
{"formula": "Ag3NbSe2S2", "space_group": "Cmm2", "property": "surface energy and band edges", "of": {"face": "(0 0 1)", "terminations": ["half a plane of Ag, with 2 Se at 1.60 Å beneath it as cut", "half a plane of Ag, with 2 S at 1.66 Å beneath it as cut"]}, "method": {"name": "r²SCAN+rVV10 on a slab", "program": "dft"}, "notes": ["The cut leaves half of one plane on each side, and a face that ends in a whole plane can have very different values.", "The cut breaks 2.7 Ag–S (2.52 Å) and 2.7 Ag–Se (2.60 Å) bonds per nm², besides 2.7 Ag–Nb (3.02 to 3.03 Å) contacts, for the two new faces together.", "The slab's two sides differ, so its energy and stress are their means, and any pair of numbers is in the order of the terminations.", "The slab is bare and stoichiometric. A learned potential (PET-OMat) chose its cut.", "The remaining notes are on the crystal's structure and ground state.", "r²SCAN+rVV10 puts Cu's and Ag's filled d levels too high, so such a compound's gap is typically 0.6 to 1.1 eV too narrow, and can close."], "caution": "Some of these results are doubtful; see the notes after them.", "structure": {"cell": {"a": 8.347, "b": 8.773, "c": 6.051}, "sites": [["Ag", "2a", 0, 0, 0], ["Ag", "4c", 0.25, 0.25, 0.4981], ["Nb", "2a", 0, 0, 0.4995], ["Se", "4d", 0.2452, 0, 0.7348], ["S", "4e", 0, 0.2163, 0.2748]], "relaxed_in": "r²SCAN+rVV10", "starting_structure": "a calculated one from the Open Quantum Materials Database", "slab": {"atoms": 64, "thickness_A": 24.2, "surface_cell": {"a": 8.35, "b": 8.77, "gamma": 90.0}}}, "values": {"mean_surface_energy_J_per_m2": null, "ionisation_energy_eV": null, "electron_affinity_eV": null}, "ground_state": {"method": "r²SCAN+rVV10", "program": "dft", "energy_above_hull_meV_per_atom": 60, "magnetic_order": "none"}, "notes_on_the_results": {"notes": ["As cut, the slab has an electric field inside, from a polar cut or from charge that passes between its sides, and it wasn't relaxed. Another termination of this face needn't have one. Such a field tilts a slab's levels, and makes its energy depend on its thickness. So its figures are unreliable, and none is given as a value."], "on_the_method": {"known_error": "None applies, since it gives no value."}}, "run_times": {"this_property": ["The learned potential PET-OMat, first guess at the structure, which DFT may not use (8 atoms): 9 s on 4 vCPUs (AMD EPYC).", "The learned potential PET-OMat, screening and relaxations of candidate slabs, 4 runs (at most 128 atoms): from 53 s (1 face) to 3.7 min (12 faces) on 16 vCPUs, summing to 6.8 min.", "r²SCAN+rVV10 relaxation in a fixed cell, 6 runs (cell with vacuum): from 21 s (24 atoms, 6 k-points, 7 steps) to 40 s (64 atoms, 4 k-points, 4 steps) on 16 vCPUs (AMD EPYC), summing to 2.9 min.", "r²SCAN+rVV10 single point, 12 runs: from 12 s (8 atoms, 891 k-points) to 78 s (32 atoms, 81 k-points, cell with vacuum) on 16 vCPUs (AMD EPYC), summing to 7.1 min.", "r²SCAN+rVV10 single point, 7 runs: from 9 s (8 atoms, 4×4×4 k-mesh) to 28 s (24 atoms, 4 k-points, cell with vacuum) on 4 vCPUs (AMD EPYC), summing to 1.9 min.", "r²SCAN+rVV10 single point with band energies, 3 runs (cell with vacuum): from 66 s (40 atoms, 12 k-points, bands at 20 k-points) to 75 s (64 atoms, 9 k-points, bands at 13 k-points) on 16 vCPUs (AMD EPYC), summing to 3.5 min.", "r²SCAN+rVV10 single point with band energies, 2 runs (8 atoms, bands at 1 k-point): 6 s (32 k-points) and 9 s (54 k-points) on 4 vCPUs (AMD EPYC).", "HSE06 single point with band energies (8 atoms, 54 k-points, bands at 4 k-points): 20 s on 16 vCPUs (AMD EPYC).", "HSE06 single point, 3 runs (4 k-points, cell with vacuum): from 36 s (24 atoms) to 1.7 min (48 atoms) on 16 vCPUs (AMD EPYC), summing to 3.0 min.", "Together these used 6.5 vCPU-hours.", "These runs were for 5 cuts of its faces together."]}}